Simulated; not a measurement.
{"formula": "YMgInS4", "space_group": "Imma", "property": "point defect", "of": {"defect": "Y vacancy"}, "method": {"name": "r²SCAN supercell at one k-point, searched from several starting structures in PBEsol, corrected for its size, and set against HSE06's band edges", "program": "VASP 6.6.1, with our DFT code for the band edges and the permittivity, and pydefect 0.10.1 for the correction"}, "notes": ["Charges from +3 to −3 were calculated, in a supercell of 56 atoms whose images lie 11.0 Å apart. There, at one mean-value k-point, away from Γ, VASP relaxed 50 defect structures with PBEsol, and then, with r²SCAN, the best at each charge that the defect held. A relaxation stops, often at its first step in the second functional, once it is predicted to gain under 4 meV more in the first or 8 meV in the second, and that gain is counted. One that runs out of steps may have up to 50 meV left. The size correction (after Kumagai and Oba) uses a static permittivity of 12.4 to 12.7 by axis.", "The remaining notes are on the crystal's structure and ground state.", "The gap in r²SCAN is typically 20 to 30% too narrow, by our tests."], "caution": "Some of these results are doubtful; see the notes after them.", "values": {"host_band_gap_eV": 1.72, "stable_charges": [3, 1, -1], "further_charges_may_be_stable": true, "transition_levels": [{"charges": "+3/+1", "above_valence_band_eV": 0.36, "below_conduction_band_eV": 1.35}, {"charges": "+1/-1", "above_valence_band_eV": 1.09, "below_conduction_band_eV": 0.63}], "formation_energy_with_fermi_level_at_valence_band_top_eV": {"+3": 0.9, "+2": 1.39, "+1": 1.62, "0": 3.02, "-1": 3.8, "-3": 7.33}, "formation_energy_with_fermi_level_in_mid_gap_eV": 2.48, "growth_for_these_energies": {"favours_the_defect": "most", "chemical_potentials_from_elements_at_0_K_eV": {"Y": -6.02}, "in_equilibrium_with": ["the phases into which the crystal would decompose, in its place", "elemental S", "solid Y₂S₃ (structure by analogy)"]}, "opposite_growth": {"chemical_potentials_from_elements_at_0_K_eV": {"Y": -4.28}, "in_equilibrium_with": ["the phases into which the crystal would decompose, in its place", "solid MgS from the Materials Project", "solid Y₂S₃ (structure by analogy)", "solid MgIn₂S₄ from the Materials Project", "solid InS from the Materials Project"], "adds_to_formation_energy_eV": 1.74}}, "structure": {"cell": {"a": 7.718, "b": 7.772, "c": 10.917}, "sites": [["Y", "4a", 0, 0, 0], ["Mg", "4c", 0.25, 0.25, 0.25], ["In", "4e", 0, 0.25, 0.6317], ["S", "8h", 0, 0.0213, 0.2485], ["S", "8i", 0.2446, 0.25, 0.0089]], "relaxed_in": "r²SCAN", "starting_structure": "a calculated one from the Alexandria database"}, "ground_state": {"method": "r²SCAN", "program": "our DFT code", "energy_above_hull_meV_per_atom": 28, "magnetic_order": "none"}, "notes_on_the_results": {"notes": ["Aligned by the mean electrostatic potential, HSE06's valence-band top lies 0.41 eV below r²SCAN's, and its conduction-band bottom 0.10 eV above r²SCAN's, whose gap is 1.21 eV with the supercell's settings. Unless it is said below, a deep level stays put while those edges move, so its depth changes by that edge's shift.", "The level (+3/+1) takes more than one electron at once (negative U), and there the charge +2 lies 0.13 eV higher. The level (+1/−1) takes more than one electron at once (negative U), and there the charge 0 lies 0.31 eV higher.", "At a charge of −1, one S atom nearby moves 1.0 Å, and then has 1 S at 2.07 Å, while one other S atom moves 1.0 Å. At a charge of +1, one S atom nearby moves 2.4 Å, into the empty site, and then has 2 S at 2.05 to 2.14 Å. At a charge of +3, one S atom nearby moves 3.2 Å, into the empty site, and then has 3 S at 2.09 to 2.25 Å.", "At a charge of −3 it or the atoms near it can rearrange, but the best such structure that was found misses being stable by 0.09 eV where it comes nearest: its 6 nearest S (at first 2.71 Å away) move about 0.05 Å inwards.", "These energies put the crystal 28 meV per atom above its competing phases of other formulas, which is within the functional's error, so it is taken as level with them, which narrows the chemical potentials' range or fixes them.", "The following capture's numbers are only for information, and aren't settled, since its level may in truth be shallow. At a charge of 0 the defect can capture an electron from the conduction-band bottom, which frees 0.95 eV. The atoms then move, by 1.8 amu^½ Å in mass-weighted distance, and give 0.28 eV to phonons, so the emission peaks at 0.66 eV. Of that relaxation, 0.15 eV is the correction for the cell's size, mostly for the ions' polarisation beyond it. The motion and its forces are only those within the cell. By the forces that set off that motion, the phonons' mean energy is 29 meV, and so the Huang–Rhys factor is 9.8. That makes the band 0.21 eV wide at half its height in the cold, and 0.30 eV at 300 K. The two states' parabolas cross 0.39 eV up, which is the classical barrier to capture without light. Any error in HSE06's gap passes into these energies. This capture is at the level (0/−1), 0.77 eV above the valence-band top and 0.95 eV below the conduction-band bottom. That isn't among the levels above, since the state at a charge of 0 misses being stable by 0.31 eV where it comes nearest. In that state, with one unpaired electron and 62% of the atoms' spin on two S, one S atom nearby moves 1.0 Å, and then has 1 S at 2.07 Å, while one other S atom moves 1.0 Å.", "At a charge of +3 and +1 at least one starting structure didn't settle, or rearranged the whole cell, and is left out. At a charge of −1 or above, the vacancy's holes can bond the anions around it in many ways. So further starting structures brought those anions together, or moved one towards the empty site. The most promising new structures, if any, were also relaxed in r²SCAN, and count where it finds them clearly lower. A still lower one isn't ruled out.", "With the Fermi level at the valence-band top, In on Y's site and a distant vacancy of In together cost 1.7 eV less, so there this vacancy may turn into such a pair.", "These numbers aren't settled, and are only for information. With the Fermi level at the valence-band top, the formation energy came out at 5.95 eV at a charge of −2.", "The size correction reaches 1.8 eV, so the energy at a charge of −3 is less sure. The level (+3/+1) lies inside r²SCAN's own valence band, and would leave the gap if it moved with that edge to HSE06's. At a charge of +3 it has in effect become S on Y's site beside a vacancy of S. No barrier to that change was calculated, so a plain vacancy may persist, with other levels. Only the nearest neighbours are listed, so longer bonds may be left out."], "on_the_method": {"known_error": "This sort of defect wasn't checked systematically, but donors' levels deeper than 0.1 eV were 0.4 eV from measured ones on average, and anion vacancies' 0.6 eV; formation energies were 0.5 eV off for Schottky and Frenkel pairs, nearly all in halides, and a like calculation of neutral oxygen vacancies was 0.8 eV off."}}, "run_times": {"this_property": ["Our DFT code, r²SCAN single point (14 atoms, 3×3×3 k-mesh): 11 s on 4 vCPUs (Intel Xeon).", "Our DFT code, HSE06 single point (14 atoms, 48 k-points): 53 s on 16 vCPUs (Intel Xeon).", "Our DFT code, r²SCAN single point with band energies (14 atoms, 4×4×4 k-mesh, bands at 4 k-points): 18 s on 4 vCPUs (Intel Xeon).", "Our DFT code, r²SCAN DFPT Γ-point phonons, permittivity and Born charges with their ground state (14 atoms, 4×4×4 k-mesh, 5×5×5 k-mesh for the density and further k-points of its own for the field's response): 68 s on 16 vCPUs (AMD EPYC).", "pydefect, finite-size charge corrections, 58 runs: 2 to 3 s each on 4 vCPUs, summing to 1.9 min.", "Its runs, timed or not, include those on the perfect crystal, and any on an element, but not those behind its hull of competing phases."]}}